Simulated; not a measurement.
{"formula": "CdC2O4·3H2O", "space_group": "P-1", "property": "orbital make-up of the electronic states", "method": {"name": "r²SCAN+rVV10, with Löwdin's projections of the states", "program": "our DFT code", "known_error": "In our tests on 61 crystals, our DFT code and VASP agreed within 0.05 eV on a centre and 1 point on a share nine times in ten, but another choice of orbitals often changes a share by 10 to 60% of itself, and typically moves a centre by 0.1 eV, or by 0.3 for an early metal's d and 0.7 for a metal's p."}, "notes": ["Our DFT code projects the states on free atoms' orbitals, made orthogonal by Löwdin's method, and our own script averages over energy, so counts and shares are approximate.", "A shell's centre is the mean energy of the middle 80% of its filled states, over all its element's atoms, and its marks are the means around their 10% and 90% points. Its count includes its share of the bonds, so a formally empty shell has one too.", "In our tests against measurement (in arXiv:1505.05245 and arXiv:2007.11150), r²SCAN put the d states of Zn and Cd 1.6 to 3.2 eV too high.", "Energies are from the valence-band top, and states are counted down to −12 eV, or −17 for Cd 4d. A shell may have gaps between its marks, so its centre is a mean and needn't be a level. Weight in a distant band can pull a mark far out, and the centre too.", "The shares of the highest filled and the lowest empty state are means over any states that are degenerate with them. Those within 0.3 eV can differ, since a flatter band nearby can outweigh that state.", "The rest of the states lies in shells that aren't named, such as most elements' outer s, or in no orbital, as between the atoms. Most metals' empty p shells aren't projected on, so their neighbours' counts and shares take in part of that weight.", "The remaining notes are on the crystal's structure and ground state.", "The gap in r²SCAN+rVV10 is typically 20 to 30% too narrow, by our tests."], "caution": "Some of these results are doubtful; see the notes after them.", "structure": {"cell": {"a": 5.98, "b": 6.501, "c": 8.352, "alpha": 74.53, "beta": 73.57, "gamma": 80.72}, "sites": [["Cd", "2i", 0.0497, 0.2978, 0.2049], ["H", "2i", 0.0379, 0.8887, 0.1445], ["H", "2i", 0.2405, 1.0093, 0.5678], ["H", "2i", 0.2815, 0.9023, 0.1683], ["H", "2i", 0.3969, 0.8386, 0.6808], ["H", "2i", 0.388, 0.7619, 0.4148], ["H", "2i", 0.3986, 0.3041, 0.722], ["C", "2i", 0.0592, 0.3961, 0.5486], ["C", "2i", 0.4325, 0.584, 0.9414], ["O", "2i", 0.0875, 0.3937, 0.6928], ["O", "2i", 0.1183, 0.2423, 0.4771], ["O", "2i", 0.1581, -0.0133, 0.1135], ["O", "2i", 0.2215, 0.5566, 0.9622], ["O", "2i", 0.2868, 0.8551, 0.6087], ["O", "2i", 0.4318, 0.7231, 0.3034], ["O", "2i", 0.459, 0.2673, 0.1641]], "relaxed_in": "r²SCAN+rVV10", "starting_structure": "a measured one from the Crystallography Open Database"}, "values": {"filled_shells": {"Cd 4d": {"electrons_per_atom": 10.0, "centre_eV": -5.69, "lower_mark_eV": -6.8, "upper_mark_eV": -3.8}, "H 1s": {"electrons_per_atom": 0.4, "centre_eV": -6.72, "lower_mark_eV": -7.8, "upper_mark_eV": -3.8}, "C 2p": {"electrons_per_atom": 1.9, "centre_eV": -6.19, "lower_mark_eV": -10.6, "upper_mark_eV": -2.6}, "O 2p": {"electrons_per_atom": 4.9, "centre_eV": -3.41, "lower_mark_eV": -7.3, "upper_mark_eV": -0.7}}, "shares_within_0.3_eV_of_the_valence_band_top_percent": {"O 2p": 87, "Cd 4d": 5, "C 2p": 4, "H 1s": 1, "the rest": 4}, "shares_within_0.3_eV_of_the_conduction_band_bottom_percent": {"O 2p": 47, "C 2p": 46, "H 1s": 1, "the rest": 5}, "shares_of_the_highest_filled_state_percent": {"O 2p": 86, "Cd 4d": 7, "C 2p": 4, "the rest": 3}, "shares_of_the_lowest_empty_state_percent": {"O 2p": 46, "C 2p": 46, "H 1s": 2, "the rest": 6}}, "ground_state": {"method": "r²SCAN+rVV10", "program": "our DFT code", "energy_above_hull_meV_per_atom": 37, "magnetic_order": "none"}, "notes_on_the_results": {"notes": ["What a shell has below the lowest energy that is counted, as in the 2s bands of N, O and F, is left out, so its count can be short. That limit may run through a band here, so the marks and centres of C 2p may depend on it."]}, "run_times": {"this_property": ["Our DFT code, r²SCAN+rVV10 single point with density of states (32 atoms, 80 k-points, 630-point k-mesh for the density of states): 71 s on 16 vCPUs (AMD EPYC)."]}}